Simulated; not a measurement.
{"defect": "a vacancy of O", "place": "4.3 Å into the amorphous HfO₂ from interface 2, amorphous InGaZn₄O₇ over amorphous HfO₂", "stack": "amorphous HfO₂ on amorphous InGaZn₄O₇", "series": ["the O vacancy in a stack of amorphous HfO₂ on amorphous InGaZn₄O₇, by its depth at interface 2, amorphous InGaZn₄O₇ over amorphous HfO₂"], "model": "The clean cell has 263 atoms and is 11.0 × 11.0 Å in the plane. It repeats 14 Å of amorphous InGaZn₄O₇ and 12 Å of amorphous HfO₂, with no vacuum. The periodic stack has 14 Å of amorphous InGaZn₄O₇ and 12 Å of amorphous HfO₂, with two abrupt interfaces and no hydrogen. Both glasses were melted and quenched together, with walls to keep their cations from mixing, on the learned potential NEP89, and then annealed on the learned potential PET-MAD, while a restraint kept the layers from polarising along the normal. This one was chosen from 10 that r²SCAN relaxed, by their energies, gaps, built-in fields and odd coordinations. r²SCAN aged it by keeping whichever of 560 local disturbances lowered it, and relaxed its atoms and its period at a fixed area. It is one model of many possible local structures.", "method": "Plane-wave PAW DFT in our DFT code, with waves that fade out about a cutoff of 510 eV and end at 561, the one k-point (¼, ¼, ¼) and 0.01 eV of Gaussian smearing. The meta-GGA r²SCAN and the screened hybrid HSE06 each relaxed all the atoms, at a fixed lattice. The learned potential PET-MAD, which knows no charge, relaxed 40 starts near this site and proposed 14 forms. Rough neutral single points, and then the relaxed states' orbitals, suggested which charges could be stable with the Fermi level between about -0.1 and 4.1 eV on HSE06's scale below. No charge past ±4 was tried, nor past ±2 in a cell that differs from the clean one only by an O atom or an added H. r²SCAN relaxed the likeliest forms, and some that were built by rule, with the charge +2, +1 or 0. In each charge that it held, it also relaxed any new form among the lowest two that another learned potential found from those forms and 32 or more distortions. That search had two rounds, whose starts and forms are counted together, repeats included. The second had more and other distortions, and handed up to twice as many forms to r²SCAN. HSE06 relaxed the lowest of them and further starts, with the charge +2 or 0. Each charge's lowest state was then solved again, in every functional, with a free spin and a search for lower electronic states. A charge counts only if it stays at the defect. Its periodic images are removed by this study's own solution of Komsa and Pasquarello's model, with a Gaussian charge and a fitted dipole between layers of calculated permittivity, lined up at the far atoms. As a check, HSE06 relaxed each state again in a cell of twice the area, without that search. A layer's band edges are calculated apart, in the same functional on a k-mesh, and lined up by the potential at its inner atoms. They are the bulk material's, and lack a thin layer's confinement, though a monolayer's are those of the lone sheet. A crystal's have r²SCAN's shift from spin–orbit coupling, which nothing else has, and a glass's lie in the tails of its bands. No energy has vibrations or temperature.", "known_errors": "Against 10 measured levels of dangling bonds at Si and SiC under SiO₂, HSE06 was 0.58 eV off on average (28% of the gap). That failed our check, as it did no better between like cases than predicting no change. On Si its +1/0 levels were on average 0.31 eV too low (28%), and its 0/−1 levels 0.13 eV too high (12%). On SiC those of a C adatom over a second-layer C, which may not be the measured centre, were 2.01 eV too high (62%). Against 46 measured levels of main-group defects in bulk crystals, placed in the middle of such stacks' channels, HSE06 gave a value for 43, and was 0.13 eV off on average (7% of the gap). That missed our marks, but beat predicting no change between like cases. Against 24 measured levels of transition metals placed likewise, HSE06 was 0.18 eV off on average (13% of the gap). That passed our check. Against 9 measured levels in insulators, which are less surely assigned, HSE06 gave a value for 7, and was 0.54 eV off on average (8% of the insulator's calculated gap), mostly too low. That missed our marks, but beat predicting no change between like cases. Against 36 measured valence offsets at insulators, HSE06 was 0.73 eV off on average (36% of their size), mostly too low. That missed our marks, but beat predicting no change between like cases. HSE06's isotropic hyperfine couplings were a median of 22% from 9 measured ones. That missed our marks, but beat predicting no change between like cases. A 4×4 k-mesh moved r²SCAN's formation energies of seven defects by up to 0.03 eV (about 1%) in a stack on Si that is 12 Å wide, and a Si vacancy's by 0.18 eV (about 5%) in one of 11 Å. The search for forms had one round unless the method says two, and it can miss a lower one, above all in a glass. After one round, a harder search put some charge over 0.1 eV lower in r²SCAN in 18 of 70 random defects, by 0.55 eV on average (19% of those formation energies) and up to 1.3. After two, a third round did so in 8 of 50 others, by 0.47 eV on average (23% of those formation energies) and up to 1.0. A state with fewer than two unpaired electrons had our DFT code's light search for lower electronic states, and its standard one lowered none of 180 such states. In 139 defects, VASP's r²SCAN levels on the same structures differed by 0.02 eV on average (0.8% of the first layer's HSE06 gap).", "notes": ["In HSE06's charge +2 the atoms that have moved or rebonded reach nearly or right across the cell, so that form may need its own periodic images. ", "No vacancy was annealed. An ionic glass can close up around an ionised one, so charge +2 may reach lower forms, which would raise its levels. In two bulk cells of amorphous IGZO, anneals gained 0.5 to 0.9 eV, though much of that may have been the glass's own ageing.", "None of the other charges that were tried gave HSE06 a deep level in that range. This cell can't show a shallow level.", "The defect may have further levels in its own layer's wider gap, since a charge whose orbital lies in the bands of amorphous InGaZn₄O₇ can't be kept on it here.", "In HSE06 the valence band of amorphous HfO₂ reaches into the gap of amorphous InGaZn₄O₇, to 0.10 eV, so a level or a Fermi level under that lies in that band."], "conventions": "Edges, levels and orbitals count from each functional's own valence edge of amorphous InGaZn₄O₇, where that layer comes nearest to the defect. A formation energy has the Fermi level there, and exchanges atoms with O₂ molecules. Atoms keep their numbers in the clean stack. The near atoms' places count from the defect's centre, with z across the layers. Each is at its periodic image nearest that, so a bond may cross the cell's edge. An IAO charge is an atom's charge in our DFT code's intrinsic atomic orbitals.", "the_site_in_the_clean_stack_in_HSE06": {"atoms": [{"atom": "O247", "bonds_angstrom": ["Hf 2.114", "Hf 2.163", "Hf 2.181", "Hf 2.290"], "bond_angles_degrees": [92.7, 99.5, 103.4, 104.9, 127.9, 132.7], "iao_charge": -0.78}], "distances_between_its_neighbours_angstrom": [3.11, 3.36, 3.4, 3.55, 3.96, 3.98]}, "band_edges_eV": {"HSE06": {"amorphous InGaZn₄O₇": {"valence": 0.0, "conduction": 2.47}, "amorphous HfO₂": {"valence": 0.1, "conduction": 5.66}}, "HISS": {"amorphous InGaZn₄O₇": {"valence": 0.0, "conduction": 3.4}, "amorphous HfO₂": {"valence": 0.08, "conduction": 6.44}}, "TASK": {"amorphous InGaZn₄O₇": {"valence": 0.0, "conduction": 2.25}, "amorphous HfO₂": {"valence": -0.09, "conduction": 5.23}}, "r²SCAN": {"amorphous InGaZn₄O₇": {"valence": 0.0, "conduction": 1.32}, "amorphous HfO₂": {"valence": -0.02, "conduction": 4.42}}}, "lowest held charges as the Fermi level rises through the gap of amorphous InGaZn₄O₇": {"HSE06": ["+2"], "HISS": ["+2"], "TASK": ["+2"], "r²SCAN": ["+2"]}, "charge_states": [{"charge": "+2", "formation_energy_eV": {"HSE06": -2.29, "HISS": -2.99}, "in_HSE06": {"net_spin_moment_mu_B": 0, "atoms": [{"atom": "Hf152", "bonds_angstrom": {"O237": 1.962, "O119": 1.99, "O253": 2.031, "O212": 2.048, "O186": 2.088, "O88": 2.283}, "iao_charge": 1.36, "iao_charge_in_the_clean_stack": 1.43}, {"atom": "Hf171", "bonds_angstrom": {"O75": 1.973, "O248": 1.984, "O94": 2.013, "O88": 2.026, "O227": 2.188}, "iao_charge": 1.51, "iao_charge_in_the_clean_stack": 1.5}, {"atom": "Hf144", "bonds_angstrom": {"O187": 1.981, "O69": 2.058, "O200": 2.142, "O212": 2.163, "O206": 2.184, "O186": 2.204}, "iao_charge": 1.54, "iao_charge_in_the_clean_stack": 1.59}, {"atom": "Hf159", "bonds_angstrom": {"O251": 2.024, "O80": 2.056, "O75": 2.127, "O196": 2.179, "O82": 2.234, "O200": 2.329, "O212": 2.443}, "iao_charge": 1.57, "iao_charge_in_the_clean_stack": 1.54}, {"atom": "Ga3", "bonds_angstrom": {"O110": 1.827, "O130": 1.889, "O204": 1.918, "O67": 2.01}, "bond_angles_degrees": [91.3, 97.4, 104.7, 115.4, 119.2, 119.9], "iao_charge": 1.01, "iao_charge_in_the_clean_stack": 1.01}, {"atom": "O193", "bonds_angstrom": {"Zn51": 1.873, "Zn42": 1.92, "Zn61": 1.949}, "bond_angles_degrees": [95.4, 107.5, 119.3], "iao_charge": -1.3, "iao_charge_in_the_clean_stack": -1.21}, {"atom": "Zn54", "bonds_angstrom": {"O260": 1.927, "O99": 1.972, "O69": 2.052, "O255": 2.09}, "bond_angles_degrees": [81.5, 83.0, 83.2, 86.8, 117.1, 155.2], "iao_charge": 1.53, "iao_charge_in_the_clean_stack": 1.54}, {"atom": "O206", "bonds_angstrom": {"Hf160": 2.065, "Hf177": 2.121, "Hf144": 2.184}, "bond_angles_degrees": [111.9, 115.1, 131.6], "iao_charge": -0.83, "iao_charge_in_the_clean_stack": -0.89}], "distances_across_the_defect_angstrom": {"Hf152–Hf144": 3.22, "Hf152–Hf171": 3.64, "Hf144–Hf159": 3.71, "Hf171–Hf159": 3.84, "Hf152–Hf159": 4.12, "Hf171–Hf144": 4.38}, "new_bonds_angstrom": {"Ga3–O67": 2.01, "O82–Hf176": 2.66, "Hf155–O253": 2.76, "Hf159–O212": 2.44, "Hf171–O227": 2.19, "Hf179–O188": 2.48, "Hf179–O198": 2.15, "Hf180–O227": 2.62, "Hf181–O237": 2.3, "Hf183–O253": 2.25}, "broken_bonds_angstrom": {"Ga3–O193": 2.48, "Zn54–O206": 2.56, "O70–Hf153": 2.9, "O72–Hf178": 3.35, "O119–Hf171": 3.51, "O135–Hf146": 3.17, "Hf146–O212": 3.95, "Hf160–O227": 3.28, "Hf164–O233": 2.97, "Hf178–O237": 2.88, "Hf179–O237": 3.01, "Hf180–O253": 2.98, "Hf181–O251": 3.16}, "largest_move_of_a_host_atom_angstrom": {"within 5 Å": 1.3, "beyond": 0.87}, "localised_orbitals": [{"eV": 5.39, "spin": "both", "filling": 0.0, "share_on_the_near_atoms": 0.47, "largest_shares": {"Hf152": 0.11, "Hf144": 0.06, "O212": 0.05, "Hf171": 0.04}}], "included_correction_for_periodic_images_eV": 0.09, "near_atoms_angstrom": {"O212": [-0.64, 1.08, -0.63], "Hf152": [0.11, 1.72, 1.16], "O75": [1.75, -0.95, -1.14], "Hf144": [-2.29, -0.12, 0.07], "O88": [1.1, -0.12, 2.09], "O200": [-1.41, -1.25, -1.51], "Hf171": [1.82, -1.48, 0.76], "Hf159": [0.36, -0.12, -2.52], "O186": [-1.48, 0.64, 1.97], "O94": [0.34, -2.85, 0.7], "O82": [1.47, 1.74, -1.97], "O119": [2.08, 2.01, 1.05], "O69": [-2.18, -2.0, 0.9], "Hf181": [3.07, -1.73], "O227": [3.51, -0.1, 0.59], "O237": [-0.32, 3.52, 0.52], "Hf165": [3.23, 1.57, -0.65], "O251": [-1.35, 0.59, -3.34], "O187": [-3.35, 0.64, -1.42], "O253": [0.08, 2.37, 3.09], "O196": [0.9, -2.1, -3.24], "O99": [-1.36, -1.79, 3.44], "O206": [-4.28, -0.27, 0.97], "O248": [3.36, -2.54, 1.41], "O80": [1.46, 0.31, -4.2], "Zn54": [-3.18, -1.8, 2.69], "Hf177": [5.15, -1.67, 0.69], "Hf160": [-4.93, 1.43, 1.94], "O255": [-2.88, -3.87, 2.79], "Zn42": [1.53, 2.4, 5.39], "O260": [-5.07, -2.19, 2.68], "Zn61": [3.06, 0.12, 6.17], "O193": [2.71, 1.92, 6.82], "O130": [2.1, -0.49, 7.82], "Zn51": [4.1, 3.17, 6.84], "O204": [0.82, 2.36, 8.83], "Ga3": [2.12, 0.96, 9.03], "O67": [1.04, 0.1, 10.49], "O110": [3.68, 1.45, 9.84]}}, "higher_forms_without_the_electronic_search": {"r²SCAN": [{"eV_higher": 0.35, "net_spin_moment_mu_B": 0, "new_bonds_angstrom": {"O80–Hf167": 2.46, "O82–Hf176": 2.46, "O108–Hf152": 2.42, "Hf150–O243": 2.3, "Hf171–O227": 2.32}, "broken_bonds_angstrom": {"Zn29–O243": 2.56, "Zn54–O206": 2.73, "O80–Hf176": 2.86, "O94–Hf178": 3.38, "O119–Hf180": 3.36, "Hf146–O212": 2.89, "Hf150–O196": 2.84, "Hf150–O234": 3.19, "Hf159–O200": 2.84}}, {"eV_higher": 0.4, "net_spin_moment_mu_B": 0, "new_bonds_angstrom": {"O82–Hf176": 2.47, "O108–Hf152": 2.43, "Hf146–O184": 2.76, "Hf150–O243": 2.75, "Hf151–O231": 2.79, "Hf171–O227": 2.4, "Hf180–O214": 2.51}, "broken_bonds_angstrom": {"Zn54–O206": 2.62, "O94–Hf178": 3.37, "Hf146–O212": 3.72, "Hf146–O237": 3.2, "Hf155–O186": 2.94}}]}}], "to_add_to_HSE06's_formation_energies_eV": {"with O from amorphous HfO₂ that is in equilibrium with the element Hf": -5.2}, "charges_tried_and_not_held": {"HSE06": {"0": "an electron lay in the stack's own empty states, wholly or in part"}, "r²SCAN": {"+1": "an electron lay in the stack's own empty states, wholly or in part", "0": "an electron lay in the stack's own empty states, wholly or in part"}}, "agreement_of_the_functionals": {"formation_energies_of_one_sign": "1 of 1"}, "run_times": ["r²SCAN relaxation in our DFT code, 13 runs (262 to 263 atoms): 108 to 1,149 s each on 16 vCPUs (AMD EPYC).", "search of the defect's forms with the learned potential PET-MAD, 2 runs (262 atoms): 182 to 360 s each on 16 vCPUs (AMD EPYC).", "r²SCAN single point with a search for lower states in our DFT code, 2 runs (262 to 263 atoms): 173 to 183 s each on 32 vCPUs (AMD EPYC).", "r²SCAN rough single points on the proposed forms in our DFT code, 2 runs (262 atoms): 122 to 172 s each on 16 vCPUs (AMD EPYC).", "relaxations with a learned potential, and not DFT, 2 runs (262 atoms): 11 to 19 s each on one shared H100.", "HSE06 relaxation in our DFT code, 2 runs (263 to 526 atoms): 42 to 44 s each on one H200.", "HSE06 single point with a search for lower states in our DFT code (263 atoms): 1,211 s on 32 vCPUs (AMD EPYC).", "HSE06 relaxation in our DFT code, 2 runs (262 atoms): 618 to 1,383 s each on 32 vCPUs (AMD EPYC, Intel Xeon).", "HSE06 single point with a search for lower states in our DFT code (262 atoms): 63 s on one H200.", "HISS single point with a search for lower states in our DFT code (262 atoms): 83 s on one H200.", "HISS single point with a search for lower states in our DFT code (263 atoms): 1,617 s on 32 vCPUs (AMD EPYC).", "TASK single point with a search for lower states in our DFT code, 2 runs (262 to 263 atoms): 174 to 182 s each on 32 vCPUs (AMD EPYC).", "HSE06 relaxation in our DFT code (525 atoms): 104 s on one H100."]}